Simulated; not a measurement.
{"formula": "Zr3NbC2N2", "space_group": "R-3m", "property": "optical response and colour of a metal", "method": {"name": "r²SCAN", "program": "dft", "known_error": "In our tests on 21 metals, its reflectance near 633 nm missed the measured one by 4 percentage points in the median, but by 19 to 28 in copper, TiN and AuAl₂, and in an earlier test by 38 in VN."}, "notes": ["The spectrum is that of independent particles, without local fields or spin–orbit coupling. The free electrons' damping isn't calculated, but taken as 0.1 eV. The transitions between bands are smeared by 0.1 eV, and their lifetimes, which would smooth peaks and dips, are left out.", "A reflectance is a flat surface's at normal incidence, and the colour is that of its mirror reflection in daylight. They and ε are means over polarisations. The film is free-standing and has that mean ε, and the sunlight is AM1.5G. The sphere is far smaller than the wavelength, and a value for a range is a mean over photon energy. The dip is the lowest clear local minimum from 390 to 750 nm, and its place is only rough.", "The lowest plasmon is taken as the first energy at which ε₁ rises through zero with an ε₂ under 2, or under 5 if that zero is sharp. The strongest peak of energy loss can lie far higher."], "values": {"unscreened_plasma_energy_of_free_electrons_eV": 6.21, "least_unscreened_plasma_energy_over_polarisations_eV": 5.72, "polarisation_of_plasmon_and_onset": "across c", "lowest_plasmon_eV": 2.35, "interband_onset_eV": null, "width_of_clear_window_above_plasmon_eV": 0.0, "reflectance_percent": {"450 nm": 19, "550 nm": 36, "633 nm": 71, "650 nm": 75}, "permittivity_at_633_nm": {"ε1": -5.6, "ε2": 3.1}, "dip_in_reflectance": {"wavelength_nm": 470, "reflectance_percent": 18}, "interband_ε2": {"0.5 eV": 52, "0.75 eV": 42, "1 eV": 16, "1.25 eV": 7.7, "1.5 eV": 4.0, "2 eV": 2.6, "3 eV": 3.9, "5 eV": 11}, "plasmonic_quality_−ε1/ε2_at_633_nm": 1.8, "colour_CIELAB": {"L*": 70, "a*": 24, "b*": 33, "C*": 41}, "sunlight_absorbed_by_an_opaque_piece_percent": 33, "daylight_through_a_10_nm_film_percent": 71, "width_of_hyperbolic_range_eV": 0.0, "absorption_of_a_small_sphere_in_water_um2_per_um3": {"400 to 700 nm": 33, "700 to 1350 nm": 3.3}, "mean_interband_ε2_from_800_to_2500_nm": 23}, "structure": {"cell": {"a": 3.248, "c": 31.789}, "sites": [["Zr", "3a", 0, 0, 0], ["Zr", "6c", 0, 0, 0.248], ["Nb", "3b", 0, 0, 0.5], ["C", "6c", 0, 0, 0.1265], ["N", "6c", 0, 0, 0.3744]], "relaxed_in": "r²SCAN", "starting_structure": "a calculated one, made by putting other elements into a structure from the Materials Project or the Crystallography Open Database and relaxing it with the learned potential PET-OMat"}, "ground_state": {"method": "r²SCAN", "program": "dft", "energy_above_hull_meV_per_atom": 6, "magnetic_order": "none"}, "notes_on_the_results": {"notes": ["The free electrons' plasma energy is 6.21 eV (6.4 across c and 5.7 along c). The plasmon is given for light polarised across c, where the crystal conducts best. With the transitions between bands, the lowest plasmon lies at 2.35 eV, where that polarisation's ε₁ rises through zero and ε₂, with the free electrons' part, is 2.7. With such a loss a zero counts only if its width is under a fifth of its energy, and this one's width is 0.46 eV. By axis, the lowest plasmons are: 2.35 eV across c and none under 8 eV (a zero at 2.39 eV is too damped) along c.", "Up to 8 eV, the mean ε₂ of the transitions between bands has a local peak of 12 at 5.2 eV. For light polarised across c, the ε₂ of the transitions between bands is already over 1 at 0.3 eV, the lowest energy that is looked at, so no onset is given. It is over 1 at the plasmon, so no clear window, in which it would stay under 1, opens there.", "At 633 nm, depending on the polarisation, it reflects 73% across c and 68% along c, a contrast of 5 points.", "Between 0.5 and 5 eV, a small sphere of it in water absorbs with its most prominent peak at 2.10 eV, where its cross-section for each volume is 77 μm² per μm³ and ε is −3.4 + 2.6i for the polarisation that absorbs most. The sphere's plasmon needs ε₁ near −3.5 and a small ε₂.", "From 7.44 eV to 8 eV, the highest that is looked at, ε₁ is negative for one polarisation and positive for another, and that is the widest of several such stretches. But to count as hyperbolic it has to be larger in size than ε₂ in both, and no such range is 0.05 eV wide. Within that stretch it comes nearest at 7.99 eV, where ε is −0.30 + 7.3i across c and 0.35 + 8.1i along c."]}, "run_times": {"this_property": ["r²SCAN single point with independent-particle optics (8 atoms, 675 k-points, 87 bands, k·p interpolation between the k-points): 44 s on 4 vCPUs (AMD EPYC)."]}}